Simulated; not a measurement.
{"formula": "NaBeCrSe3", "space_group": "Cmcm", "property": "effective masses", "method": {"name": "r²SCAN without spin–orbit coupling or phonons, as the bare bands' conductivity masses, averaged over each edge's carriers at 300 K", "program": "The DFT code and BoltzTraP2 26.3.1", "known_error": "We have no test on magnets, whose masses depend strongly on the functional."}, "notes": ["A carrier's mass is the harmonic mean over directions.", "The distance to the next band is the least at one k-point, among the states within 0.1 eV of the edge.", "The moments are held in their order, which a real crystal may have lost at 300 K. Another order, even of nearly the same energy, can halve or double a heavy mass.", "Values are capped at 50 mₑ. A heavier mass is only rough, and the interpolation's noise can make it far too light.", "Coordinates of k are in the reciprocal axes of the conventional cell.", "The remaining notes are on the crystal's structure and ground state.", "r²SCAN can choose the wrong magnetic order, or give one to a crystal that really has none."], "caution": "Some of these results are doubtful; see the notes after them.", "structure": {"cell": {"a": 3.695, "b": 13.374, "c": 9.804}, "sites": [["Na", "4c", 0, 0.25, 0.25], ["Be", "4c", 0, 0.5331, 0.25], ["Cr", "4a", 0, 0, 0], ["Se", "4c", 0, 0.9314, 0.25], ["Se", "8f", 0, 0.3768, 0.5618]], "relaxed_in": "r²SCAN", "starting_structure": "a calculated one from the Open Quantum Materials Database"}, "values": {"electron_mass_mₑ": 1.1, "electron_masses_by_direction_mₑ": {"along c": 0.43, "along a": 3.2, "along b": "over 50"}, "electron_density_of_states_mass_mₑ": 3.7, "effective_density_of_conduction_states_at_300_K_per_cm3": 1.8e+20, "conduction_bottom_at": "zone-boundary point k = (0.5, 0.5, 0)", "distance_to_the_next_conduction_band_of_its_spin_eV": 0.42, "hole_mass_mₑ": 0.64, "hole_masses_by_direction_mₑ": {"along c": 0.39, "along a": 0.51, "along b": 7.5}, "hole_density_of_states_mass_mₑ": 2.5, "effective_density_of_valence_states_at_300_K_per_cm3": 9.8e+19, "valence_top_at": "zone-boundary point k = (0, 1, 0)", "distance_to_the_next_valence_band_of_its_spin_eV": 0.0}, "ground_state": {"method": "r²SCAN", "program": "dft", "energy_above_hull_meV_per_atom": 64, "magnetic_order": "antiferromagnetic"}, "notes_on_the_results": {"notes": ["Electrons, whose edge lies at the zone-boundary point k = (0.5, 0.5, 0): 0.43 mₑ along c, 3.21 along a and 50 along b, with a harmonic mean of 1.12. Their density-of-states mass, with all bands and valleys, is 3.70 mₑ. At the edge's own wavevector, the next band of its spin lies 0.97 eV higher. Among the states within 0.1 eV of the edge, that vertical distance falls to about 0.42 eV.", "HSE06 puts the valence top at Γ, so the holes' masses may differ from these.", "The remaining notes are on the crystal's structure and ground state.", "Without a U, the gap in r²SCAN of a compound with moments on an open d shell can be several times too narrow."]}, "run_times": {"this_property": ["r²SCAN single point with band energies, 6 runs (12 atoms, 160 k-points, spin-polarised): from 7 s (bands at 1 k-point) to 83 s (bands at 320 k-points) on 16 vCPUs, summing to 4.2 min.", "BoltzTraP2, band interpolation and Boltzmann transport (12 atoms, 12 bands, 602 irreducible k-points): 9 s on 4 vCPUs (Intel Xeon).", "Together these used 68 vCPU-minutes."]}}